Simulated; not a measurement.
{"formula": "Ni2B", "space_group": "I4/mcm", "property": "the formation energy and the cohesive energy", "method": {"name": "the RPA on formation and cohesion, starting from the crystal as relaxed in r²SCAN", "program": "VASP 6.6.1", "as_run": ["VASP calculated the energy by the RPA, with exact exchange, on r²SCAN's orbitals, for the structure that r²SCAN relaxed, and moved no atom."], "by_quantity": ["formation energy, cohesive energy: RPA"], "in_general": "Exact exchange plus correlation in the random-phase approximation (RPA), on r²SCAN's orbitals, for the relaxed crystal, its elements and most free atoms, without vibrations. It takes metals and magnets. In our tests it missed 41 measured formation enthalpies by 0.05 eV per atom on average, and r²SCAN by 0.07. Twelve light insulators' cohesive energies were 0.1 to 0.4 eV per atom below the measurements in Goldzak et al. (2022). VASP gives the exchange and correlation energies. In a second check, our DFT code repeats them for the crystal and most elements, but no free atom. Our own scripts combine and extrapolate runs with several cutoffs, k-meshes, boxes and frozen cores.", "caveats": ["The error is judged from the changes with the k-mesh and from tests against a second program. The cohesive energy's error also has an allowance for the free atoms, which is largest, and partly a guess, for an open d shell. Both errors leave out the RPA's own error.", "The RPA's orbitals, r²SCAN's and not PBEsol's, were chosen here partly because they matched measured energies and volumes slightly better, in tests that may have included this crystal."]}, "notes": ["VASP calculated the energy by the RPA, with exact exchange, on r²SCAN's orbitals, for the structure that r²SCAN relaxed, and moved no atom.", "The error is judged from the changes with the k-mesh and from tests against a second program. The cohesive energy's error also has an allowance for the free atoms, which is largest, and partly a guess, for an open d shell. Both errors leave out the RPA's own error. Between two forms of one formula the elements cancel, which usually leaves an error of 0.01 to 0.025 eV per atom. The calculations went as far as 125 k-points for Ni₂B."], "values": {"formation_energy_by_the_RPA_in_eV_per_atom": -0.22, "cohesive_energy_by_the_RPA_in_eV_per_atom": 4.92}, "structure": {"cell": {"a": 4.927, "c": 4.215}, "sites": [["Ni", "8h", 0.169, 0.669, 0], ["B", "4a", 0, 0, 0.25]], "relaxed_in": "r²SCAN", "starting_structure": "a measured one from the Crystallography Open Database"}, "notes_on_the_results": {"notes": ["Formation energy by the RPA: −0.22 ± 0.04 eV per atom, from ferromagnetic fcc Ni (space group Fm-3m) and α-rhombohedral B (space group R-3m), whose energies were found beforehand. r²SCAN makes the moments of metallic Ni too large, so the magnetic part of its energy is the RPA's on PBEsol's orbitals, which in VASP changes the metal's energy by only 0.001 eV for each Ni atom. Solid Ni and B are as r²SCAN+rVV10 relaxed them.", "r²SCAN itself gives a formation energy of −0.288 eV per atom.", "Cohesive energy by the RPA: 4.92 ± 0.41 eV per atom, from free atoms, without zero-point motion. For comparison, it gives 4.3 ± 0.6 for ferromagnetic fcc Ni and 5.59 for α-rhombohedral B, in eV per atom.", "r²SCAN itself gives a cohesive energy of 5.45 eV per atom. On the same structure as the RPA, exact exchange alone gives −1.6 eV per atom, so that without correlation the crystal wouldn't be bound."], "on_the_method": {"uncertainty_of_the_calculation": {"formation energy": "0.04 eV per atom", "cohesive energy": "0.41 eV per atom"}}}, "run_times": {"this_calculation": ["Choice of k-meshes: 1 s on 4 vCPUs (AMD EPYC).", "VASP, r²SCAN ground state (6 atoms, 18×18×18 k-mesh): 6.0 min on 16 vCPUs (AMD EPYC).", "VASP, RPA@r²SCAN total energy with its ground state (6 atoms, 16 k-points, 460 eV cutoff, all bands, 307 eV response cutoff): 9.0 min on 16 vCPUs (Intel Xeon).", "VASP, RPA@r²SCAN total energy at reduced cutoffs with its ground state, 2 runs (6 atoms, 380 eV cutoff, bands to 220 eV, 150 eV response cutoff): 92 s (16 k-points) and 11 min (4×4×4 k-mesh) on 16 vCPUs.", "VASP, RPA@r²SCAN total energy at reduced cutoffs with its ground state (6 atoms, 5×5×5 k-mesh, 380 eV cutoff, bands to 220 eV, 150 eV response cutoff): 7.5 min on 32 vCPUs (AMD EPYC).", "Together these used 11 vCPU-hours."]}}